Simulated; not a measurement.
{"formula": "BaSb2O6", "space_group": "P-31m", "property": "band gap", "method": {"name": "HSE06, without phonons or spin–orbit coupling, but for the values that name the coupling", "program": "dft"}, "notes": ["HSE06's band edges were sought on its k-mesh, at points where the ground state's bands lie at or near their edges, and where its own levels pointed to a narrower gap. So a place that symmetry doesn't fix is usually taken from those bands, and is only rough.", "The change that spin–orbit coupling makes to the gap is from HSE06 made self-consistent with it.", "Coordinates of k are in the reciprocal axes of the conventional cell."], "caution": "The crystal's structure or ground state is in some doubt; see the notes after the results.", "structure": {"cell": {"a": 5.323, "c": 5.807}, "sites": [["Ba", "1a", 0, 0, 0], ["Sb", "2d", "1/3", "2/3", 0.5], ["O", "6k", 0.3851, 0, 0.6928]], "relaxed_in": "r²SCAN", "starting_structure": "a measured one from the Crystallography Open Database"}, "values": {"band_gap_eV": 4.83, "gap_type": "indirect", "valence_top_at": "near k = (0.31, −0.15, 0.17)", "conduction_bottom_at": "Γ", "least_direct_gap_eV": 4.94, "least_direct_gap_at": "Γ", "band_gap_with_spin_orbit_eV": 4.83, "least_direct_gap_with_spin_orbit_eV": 4.91}, "ground_state": {"method": "r²SCAN", "program": "dft", "energy_above_hull_meV_per_atom": 0, "band_gap_eV": 3.79, "band_gap_with_spin_orbit_eV": 3.79, "magnetic_order": "none"}, "notes_on_the_results": {"notes": ["The remaining notes are on the crystal's structure and ground state.", "Learned potentials relaxed some other structures of this formula and put them higher, and DFT didn't calculate them, so one may still be lower."], "on_the_method": {"known_error": "In our tests on crystals other than halides to which it gave 4 to 6 eV, HSE06 missed 14 measured band gaps by 0.4 eV on average, nearly always too narrow, and 28 edges of absorption by as much, either way."}}, "run_times": {"this_property": ["HSE06 single point with band energies, 2 runs (9 atoms): 13 s (48 k-points, bands at 1 k-point) and 18 s (4×4×4 k-mesh, bands at 2 k-points) on 16 vCPUs (AMD EPYC).", "HSE06+SOC single point with band energies (9 atoms, 48 k-points, bands at 1 k-point): 63 s on 16 vCPUs (AMD EPYC).", "Together these used 25 vCPU-minutes."]}}